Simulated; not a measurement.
{"series": "3 layers of InSe, stacked as AbbA BccB AbbA", "what_changes": "the density of added electrons", "about": "These values are gathered from the members' own records, and the series may have further members that aren't given here. A pair of members is compared in the methods that have both. The methods disagree on it if two put it in opposite orders, each by more than any stated margin, and it's otherwise too close to tell if one is within that margin. Signs are counted likewise. A percentage is null where the mean size is within the margin. Agreement between methods doesn't show that they're right.", "quantities": [{"quantity": "the potential's step in the stack, in mV", "methods_and_checks": ["Plane-wave PAW DFT in VASP, for free-standing layers with static nuclei, each in its method's own structure. Each layer's type of structure is assumed, and it may never have been made in that form. A stacking's letters are its planes' sites from the bottom, with capitals for the anions and a space between layers. A step is the electrostatic potential in the vacuum above less that below. With carriers, r²SCAN+rVV10's steps are 38% off those measured in bilayers over one gate, and mostly too high. The atoms are held."], "members": [{"member": "−3×10¹³ electrons/cm²", "r²SCAN+rVV10": 0.1, "rev-vdW-DF2": 0.0, "rev-vdW-DF2 with spin–orbit coupling": 0.0, "LDA": 0.1}, {"member": "−1×10¹³ electrons/cm²", "r²SCAN+rVV10": 0.0, "rev-vdW-DF2": 0.0, "rev-vdW-DF2 with spin–orbit coupling": 0.0, "LDA": 0.0}, {"member": "−0.3×10¹³ electrons/cm²", "r²SCAN+rVV10": 0.0, "rev-vdW-DF2": 0.0, "rev-vdW-DF2 with spin–orbit coupling": 0.0, "LDA": 0.0}, {"member": "0×10¹³ electrons/cm²", "r²SCAN+rVV10": 0.0, "rev-vdW-DF2": 0.0, "rev-vdW-DF2 with spin–orbit coupling": 0.0, "LDA": 0.0}, {"member": "+0.3×10¹³ electrons/cm²", "r²SCAN+rVV10": 0.0, "rev-vdW-DF2": 0.0, "rev-vdW-DF2 with spin–orbit coupling": 0.0, "LDA": 0.0}, {"member": "+1×10¹³ electrons/cm²", "r²SCAN+rVV10": 0.0, "rev-vdW-DF2": 0.0, "rev-vdW-DF2 with spin–orbit coupling": 0.0, "LDA": 0.0}, {"member": "+3×10¹³ electrons/cm²", "r²SCAN+rVV10": 0.0, "rev-vdW-DF2": 0.0, "rev-vdW-DF2 with spin–orbit coupling": 0.0, "LDA": 0.1}], "agreement": {"margin": 0.5, "all methods": {"on_each_member's_sign": {"agree": 0, "disagree": 0, "too_close_to_tell": 7}, "on_each_pair's_order": {"agree": 0, "disagree": 0, "too_close_to_tell": 21}}, "rev-vdW-DF2 against r²SCAN+rVV10": {"on_each_member's_sign": {"agree": 0, "disagree": 0, "too_close_to_tell": 7}, "on_each_pair's_order": {"agree": 0, "disagree": 0, "too_close_to_tell": 21}, "mean_difference": -0.0143, "mean_absolute_difference_as_percent_of_the_mean_size": null, "mean_absolute_difference_in_changes_between_members_as_percent_of_their_mean_size": null}, "rev-vdW-DF2 with spin–orbit coupling against r²SCAN+rVV10": {"on_each_member's_sign": {"agree": 0, "disagree": 0, "too_close_to_tell": 7}, "on_each_pair's_order": {"agree": 0, "disagree": 0, "too_close_to_tell": 21}, "mean_difference": -0.0143, "mean_absolute_difference_as_percent_of_the_mean_size": null, "mean_absolute_difference_in_changes_between_members_as_percent_of_their_mean_size": null}, "LDA against r²SCAN+rVV10": {"on_each_member's_sign": {"agree": 0, "disagree": 0, "too_close_to_tell": 7}, "on_each_pair's_order": {"agree": 0, "disagree": 0, "too_close_to_tell": 21}, "mean_difference": 0.0143, "mean_absolute_difference_as_percent_of_the_mean_size": null, "mean_absolute_difference_in_changes_between_members_as_percent_of_their_mean_size": null}}}]}